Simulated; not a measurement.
{"material": "amorphous La₂O₃", "defect": "As in place of La", "method": "These results are calculated by density functional theory, in the hybrid HSE06 unless a key names another functional. The film is modelled by 6 periodic cells, with no surface, which were chosen from 9 for a low energy and a wide gap. First the learned potential PET-MAD-S 1.6 quenched them from the melt at about 400 K/ps, with springs to keep hot anions from pairing. r²SCAN then aged each by keeping whichever of over 100 local disturbances lowered it, and r²SCAN+rVV10 relaxed it to zero stress. Plain r²SCAN then relaxed its atoms once more. Each site is a random La atom of a cell. The film only relaxes about the defect, and isn't melted or annealed with it, so an impurity that was there during growth may be bonded otherwise. Our plane-wave PAW DFT code relaxed each charge at fixed volume and spin, first in r²SCAN (500 eV) from distorted starts and from the neighbouring charges' structures, and then in HSE06 (450 eV) from the best of those, at Γ. Spin–orbit coupling and zero-point motion are left out. Charged cells have Kumagai and Oba's correction, and vertical levels that of Gake et al., both in our own code, with the film's dielectric constants from perturbation theory in r²SCAN, at Γ in one to three of its cells.", "known_error": "In our tests, mostly on vacancies, H and main-group guests in oxides and nitrides, a site's thermodynamic level in HSE06 moved by 0.05 eV in VASP at the same structures (root mean square), by 0.2 in a cell four times as large, and by 0.2 with 60% more starts, which moved a mean of six sites by 0.1. Most hardly moved, and a few by 1 eV or more. Those starts moved HSE06's vertical levels by 0.4 eV, and formation energies in both HSE06 and r²SCAN by 0.2, apart from two sites in Si₃N₄. Where we compared them, HSE06's gaps of such cells lay from about 1.5 eV under measured ones (SiO₂ and AlN) to about 1 over (Nb₂O₅), so whether a level near an edge is in a real film's gap isn't settled.", "check_against_measurements": "In HSE06, eleven vertical levels in amorphous oxides were 0.9 eV from measured absorption, photoemission and detrapping energies (root mean square), which misses our bar of 0.6, though an absorption also has the attraction that these leave out. The error in a change was 1.2 eV, against 2.1 for predicting none. HSE06's thermodynamic levels in two silicate glasses failed against redox potentials in melts: under 80% of pairs were in order, and changes were worse than predicting none. A melt compensates each charge and these cells don't, and the errors follow the defect's charge, by about 1 eV for each unit.", "definitions": "A level is the Fermi level at which two relaxed charges are equal in energy, whatever barrier lies between them. A vertical level keeps the atoms of its first charge, and has no attraction between electron and hole. Each method's edges are its own highest filled and lowest empty levels of the same cell with nothing added. They can be tail states, and they and the film's own traps can lie on the miscoordinated atoms that a fast quench leaves. U is the level at which a charge gains an electron less that at which it loses one. It is given only at sites where every carrier is on or beside the defect, and the spin on the As changes in both steps with no bond between anions made or broken, so its mean needn't be the difference of the mean levels. A carrier counts as spread if under about half of it lies in a sphere of 15 atoms' volume. So small a cell can't hold a shallow, hydrogen-like state. A state with no unpaired electron is spin-restricted. Each method has its own state of each charge, which is the lowest that it found, except that one with a spread carrier has to be 0.7 eV lower to count, and one with a carrier trapped elsewhere 0.5 eV. Charges that weren't tried can be lower, as the film itself can trap further carriers. A bond is any contact within 0.45 Å of the covalent radii's sum that no third atom bridges at over 80°. Formation energies have the Fermi level at the method's own valence edge, and exchange atoms with black As and double hcp La. They leave out what the glass itself gained, where undoing the defect shows a gain. If the As held all the change, its formal valence would be the charge plus 3. An atom's spin or share is that in its Voronoi cell.", "charges_tried": ["+2", "+1", "0", "−1"], "site": "5 of 6", "place_angstrom": [4.47, 5.54, 8.35], "bonds_of_the_La_that_was_there_in_r2scan": "O at 2.25, O at 2.27, O at 2.43, O at 2.49, O at 2.57 Å", "the_host_cells_atoms_by_number_of_bonds_in_r2scan": {"La": {"5": 8, "6": 17, "7": 15, "8": 2}, "O": {"3": 3, "4": 47, "5": 12, "6": 1}}, "structure_before_relaxing_made_from_the_r2scan_host": {"lattice_angstrom": [[12.421, 0.421, 0.186], [0.425, 12.312, 0.241], [0.185, 0.238, 12.143]], "positions_angstrom": {"La1": [4.16, 7.69, 5.84], "La2": [9.65, 11.9, 9.86], "La3": [10.95, 7.91, 4.19], "La4": [7.41, 8.99, 4.88], "La5": [1.46, 9.87, 4.12], "La6": [0.98, 8.54, 7.6], "La7": [1.62, 6.64, 2.17], "La8": [3.49, 9.17, 10.96], "La9": [10.35, 8.55, 9.67], "La10": [2.48, 11.75, 0.96], "La11": [3.89, 10.97, 7.68], "La12": [0.43, 1.17, 6.45], "La13": [2.88, 1.97, 9.9], "La14": [11.09, 0.85, 3.43], "La15": [5.96, 11.67, 10.76], "La16": [8.38, 11.49, 2.75], "La17": [4.83, 6.02, 12.04], "La18": [8.47, 5.75, 6.68], "La19": [6.52, 2.39, 9.13], "La20": [6.88, 8.6, 8.55], "La21": [10.77, 6.17, 0.32], "La22": [4.8, 8.68, 2.32], "La23": [11.04, 4.44, 4.1], "La24": [4.81, 12.5, 3.65], "La25": [1.34, 4.95, 6.2], "La26": [11.62, 10.38, 1.04], "La27": [1.58, 5.58, 10.2], "La28": [1.01, 11.6, 9.94], "La29": [7.2, 2.44, 3.92], "La30": [7.65, 8.65, 12.23], "La31": [7.83, 6.08, 2.73], "La32": [10.48, 10.85, 6.29], "La33": [9.29, 2.31, 6.63], "La34": [1.57, 3.12, 1.08], "La35": [8.09, 5.39, 10.48], "La36": [11.13, 4.41, 8.86], "La37": [4.08, 2.4, 6.28], "La38": [5.24, 2.47, 0.69], "La39": [7.07, 12.0, 6.69], "La40": [11.02, 2.14, 12.18], "La41": [4.62, 4.96, 3.65], "O42": [3.0, 7.71, 3.79], "O43": [6.21, 4.19, 10.94], "O44": [0.93, 1.55, 11.61], "O45": [8.65, 6.51, 12.48], "O46": [6.22, 6.57, 7.38], "O47": [10.91, 5.13, 6.61], "O48": [0.17, 11.58, 5.33], "O49": [8.94, 6.93, 8.77], "O50": [10.26, 6.12, 2.58], "O51": [5.58, 9.43, 6.55], "O52": [8.47, 3.92, 8.38], "O53": [4.4, 3.28, 8.46], "O54": [2.92, 3.92, 11.28], "O55": [3.86, 4.99, 5.91], "O56": [12.84, 6.0, 4.26], "O57": [6.54, 7.21, 10.6], "O58": [2.16, 9.82, 9.03], "O59": [6.74, 2.1, 6.32], "O60": [6.37, 0.97, 2.03], "O61": [1.81, 2.81, 5.64], "O62": [5.86, 7.16, 4.21], "O63": [1.36, 10.24, 11.85], "O64": [5.23, 9.75, 0.22], "O65": [5.13, 9.86, 9.39], "O66": [8.86, 0.67, 4.42], "O67": [4.46, 12.48, 5.9], "O68": [12.52, 8.84, 2.68], "O69": [11.47, 10.37, 8.65], "O70": [3.43, 11.86, 10.85], "O71": [0.65, 5.27, 0.39], "O72": [5.96, 6.87, 1.39], "O73": [3.56, 6.82, 10.21], "O74": [2.58, 9.47, 6.21], "O75": [9.76, 10.01, 4.17], "O76": [1.96, 0.55, 8.1], "O77": [4.83, 2.62, 4.08], "O78": [1.05, 4.01, 8.54], "O79": [11.15, 2.11, 8.19], "O80": [6.52, 4.14, 2.39], "O81": [6.75, 11.35, 4.43], "O82": [8.04, 13.15, 10.68], "O83": [10.39, 4.28, 11.19], "O84": [0.61, 11.32, 2.32], "O85": [4.95, 1.61, 10.93], "O86": [12.11, 9.07, 5.85], "O87": [11.63, 2.87, 2.13], "O88": [8.2, 9.97, 10.22], "O89": [8.64, 4.17, 4.69], "O90": [7.45, 9.22, 2.36], "O91": [10.29, 12.47, 1.75], "O92": [10.29, 8.6, -0.15], "O93": [3.28, 4.7, 1.86], "O94": [2.38, 6.64, 7.57], "O95": [11.16, 2.42, 5.19], "O96": [3.21, 1.4, 1.52], "O97": [11.44, 12.35, 11.29], "O98": [5.79, 12.6, 8.54], "O99": [9.22, 12.53, 7.67], "O100": [3.27, 7.61, 0.82], "O101": [3.46, 10.71, 2.91], "O102": [8.82, 7.14, 4.86], "O103": [11.84, 6.82, 9.96], "O104": [8.43, 9.8, 6.94], "As105": [4.47, 5.54, 8.35]}}, "gap_in_hse06_ev": 4.7, "gap_in_r2scan_ev": 3.69, "levels": [{"charges": "+2/+1", "above_valence_edge_in_hse06_ev": 3.38, "below_conduction_edge_in_hse06_ev": 1.32, "above_valence_edge_in_r2scan_ev": 2.49}, {"charges": "+1/0", "above_valence_edge_in_hse06_ev": 1.0, "below_conduction_edge_in_hse06_ev": 3.7, "above_valence_edge_in_r2scan_ev": 0.39}, {"charges": "0/−1", "above_valence_edge_in_hse06_ev": 3.71, "below_conduction_edge_in_hse06_ev": 0.99, "above_valence_edge_in_r2scan_ev": 2.82}, {"charges": "+2/0", "above_valence_edge_in_hse06_ev": 2.19, "below_conduction_edge_in_hse06_ev": 2.51, "above_valence_edge_in_r2scan_ev": 1.44}], "vertical_levels": [{"from_charge": "+1", "to_charge": "+2", "above_valence_edge_in_hse06_ev": 0.35, "below_conduction_edge_in_hse06_ev": 4.35}, {"from_charge": "+1", "to_charge": "0", "above_valence_edge_in_hse06_ev": 3.15, "below_conduction_edge_in_hse06_ev": 1.55}, {"from_charge": "0", "to_charge": "+1", "above_valence_edge_in_hse06_ev": -0.09, "below_conduction_edge_in_hse06_ev": 4.79, "notes_on_hse06": ["Here it lies within the valence band."]}, {"from_charge": "−1", "to_charge": "0", "above_valence_edge_in_hse06_ev": 1.44, "below_conduction_edge_in_hse06_ev": 3.26}], "u_by_charge_in_hse06_ev": {"+1": -2.38, "0": 2.7}, "states_in_hse06": [{"charge": "+2", "unpaired_electrons": 0, "lowest_of_the_charges_tried_at_fermi_levels": "below 2.19 eV", "formation_energy_in_r2scan_ev": 2.3, "correction_included_in_hse06_ev": 0.0, "bonds_of_the_added_As": "O at 1.67, O at 1.68, O at 1.70, O at 1.72 Å", "other_minima": [{"uncorrected_energy_over_this_in_hse06_ev": 0.69, "unpaired_electrons": 0}], "unpaired_electrons_tried_in_either_method": [0], "starts": {"HSE06": 2, "r²SCAN": 13}, "largest_force_ev_per_angstrom": 0.049, "relaxed_positions_of_atoms_that_moved_over_0.15_angstrom": {"La1": [3.99, 7.69, 5.77], "La2": [9.69, 11.71, 9.84], "La6": [0.88, 8.82, 7.48], "La7": [1.64, 6.66, 1.95], "La8": [3.4, 9.39, 10.86], "La9": [10.38, 8.35, 9.7], "La12": [0.73, 1.1, 6.25], "La13": [2.9, 2.18, 9.91], "La15": [5.88, 11.76, 10.67], "La16": [8.33, 11.51, 2.89], "La17": [4.82, 5.97, 11.78], "La18": [8.75, 5.6, 6.75], "La19": [6.7, 2.45, 9.11], "La22": [4.91, 8.81, 2.37], "La23": [11.11, 4.36, 3.94], "La25": [0.98, 5.02, 6.37], "La27": [1.65, 5.77, 10.1], "La28": [1.07, 11.93, 9.92], "La29": [7.24, 2.51, 4.1], "La33": [9.59, 2.24, 6.68], "La36": [11.3, 4.09, 9.13], "La39": [7.26, 12.08, 6.78], "O42": [3.03, 7.75, 3.57], "O43": [6.42, 4.14, 11.1], "O46": [6.33, 5.76, 7.78], "O47": [11.06, 5.01, 6.89], "O51": [5.51, 9.07, 6.61], "O52": [8.77, 3.78, 8.52], "O53": [4.62, 3.63, 8.47], "O54": [2.99, 4.06, 11.3], "O55": [3.98, 5.27, 6.47], "O58": [2.16, 10.1, 8.93], "O59": [6.95, 2.14, 6.47], "O60": [6.39, 1.03, 2.17], "O61": [1.93, 3.03, 5.81], "O63": [1.42, 10.39, 11.8], "O67": [3.75, 12.64, 5.76], "O69": [11.26, 10.17, 8.56], "O70": [3.46, 12.01, 10.87], "O71": [0.53, 5.15, 0.54], "O72": [5.66, 6.86, 1.38], "O73": [4.04, 6.23, 9.18], "O75": [9.62, 9.94, 4.21], "O76": [2.1, 0.73, 8.11], "O77": [4.86, 2.7, 4.32], "O78": [1.18, 3.94, 8.81], "O79": [11.5, 1.9, 8.17], "O80": [6.52, 4.25, 2.62], "O81": [6.61, 11.38, 4.61], "O82": [7.96, 12.98, 10.44], "O83": [10.27, 4.13, 11.35], "O85": [5.03, 1.72, 10.85], "O86": [12.08, 9.06, 5.69], "O88": [8.2, 9.81, 10.19], "O89": [8.88, 4.02, 4.86], "O90": [7.3, 9.18, 2.42], "O94": [1.59, 6.75, 7.77], "O95": [11.38, 2.4, 5.15], "O98": [5.63, 12.79, 8.33], "O99": [9.4, 12.47, 7.69], "O100": [2.72, 7.09, -0.27], "O103": [11.71, 6.5, 10.15], "O104": [8.28, 9.88, 6.97], "As105": [4.74, 5.27, 8.0]}}, {"charge": "+1", "unpaired_electrons": 1, "carriers": "on or beside the defect", "formation_energy_in_r2scan_ev": 4.79, "correction_included_in_hse06_ev": -0.05, "bonds_of_the_added_As": "O at 1.72, O at 1.78, O at 1.80, O at 2.12 Å", "atoms_with_most_spin": [{"atom": "As105", "spin": 0.34}, {"atom": "O94", "spin": 0.25, "from_the_added_atom_angstrom": 2.1, "bonds": "As at 2.12, La at 2.42, La at 2.48, La at 2.63, La at 2.96 Å"}, {"atom": "O53", "spin": 0.2, "from_the_added_atom_angstrom": 1.8, "bonds": "As at 1.80, La at 2.48, La at 2.51, La at 2.75 Å"}], "other_minima": [{"uncorrected_energy_over_this_in_hse06_ev": 0.06, "unpaired_electrons": 1}, {"uncorrected_energy_over_this_in_hse06_ev": 0.49, "unpaired_electrons": 1, "carriers": "some trapped elsewhere in the film"}], "unpaired_electrons_tried_in_either_method": [1], "starts": {"HSE06": 3, "r²SCAN": 26}, "largest_force_ev_per_angstrom": 0.044, "relaxed_positions_of_atoms_that_moved_over_0.15_angstrom": {"La12": [0.61, 1.06, 6.29], "La17": [4.82, 6.12, 11.88], "La18": [8.76, 5.65, 6.69], "La19": [6.55, 2.55, 9.09], "La20": [6.72, 8.5, 8.61], "La23": [11.05, 4.34, 3.93], "La25": [1.08, 4.91, 6.22], "La28": [1.04, 11.78, 9.96], "La33": [9.46, 2.22, 6.63], "La36": [11.23, 4.17, 9.0], "La37": [4.01, 2.28, 6.36], "La39": [7.19, 11.99, 6.88], "O43": [6.38, 4.18, 11.15], "O46": [5.43, 6.37, 7.69], "O47": [11.01, 5.13, 6.76], "O49": [8.71, 6.94, 8.68], "O52": [8.63, 3.87, 8.43], "O53": [4.48, 3.71, 8.38], "O55": [3.84, 4.94, 6.11], "O58": [2.11, 9.99, 8.97], "O59": [6.89, 2.05, 6.45], "O65": [5.12, 10.01, 9.33], "O67": [3.71, 12.56, 5.75], "O69": [11.37, 10.16, 8.59], "O70": [3.43, 12.01, 10.89], "O73": [3.38, 7.04, 10.3], "O77": [4.83, 2.6, 4.26], "O79": [11.33, 1.99, 8.14], "O80": [6.51, 4.19, 2.62], "O81": [6.7, 11.52, 4.66], "O82": [7.92, 13.03, 10.26], "O89": [8.8, 4.04, 4.82], "O90": [7.34, 9.31, 2.43], "O98": [5.48, 12.89, 8.35], "O99": [9.4, 12.41, 7.62], "As105": [4.05, 5.36, 7.83]}}, {"charge": "0", "unpaired_electrons": 0, "carriers": "on or beside the defect", "lowest_of_the_charges_tried_at_fermi_levels": "above 2.19 eV and below 3.71 eV", "formation_energy_in_r2scan_ev": 5.18, "bonds_of_the_added_As": "O at 1.73, O at 1.78, O at 1.81 Å", "unpaired_electrons_tried_in_either_method": [0, 2], "starts": {"HSE06": 3, "r²SCAN": 48}, "largest_force_ev_per_angstrom": 0.009, "relaxed_positions_of_atoms_that_moved_over_0.15_angstrom": {"La1": [3.88, 7.55, 5.89], "La2": [9.72, 11.77, 9.82], "La4": [7.29, 8.91, 4.97], "La6": [0.91, 8.69, 7.57], "La8": [3.44, 9.32, 10.96], "La9": [10.32, 8.38, 9.72], "La12": [0.72, 1.05, 6.24], "La13": [2.95, 2.13, 9.89], "La15": [5.9, 11.8, 10.67], "La16": [8.33, 11.45, 2.89], "La17": [4.75, 6.12, 11.87], "La18": [8.7, 5.56, 6.74], "La19": [6.64, 2.59, 9.02], "La23": [11.06, 4.34, 3.94], "La25": [0.98, 4.91, 6.31], "La27": [1.67, 5.68, 10.01], "La28": [1.08, 11.91, 9.94], "La29": [7.26, 2.43, 4.07], "La33": [9.59, 2.21, 6.68], "La36": [11.26, 4.08, 9.09], "La37": [4.02, 2.28, 6.37], "La39": [7.26, 12.07, 6.83], "O43": [6.36, 4.22, 11.19], "O45": [8.68, 6.62, 12.38], "O46": [6.48, 5.15, 7.82], "O47": [11.03, 4.99, 6.84], "O49": [8.76, 6.98, 8.68], "O51": [5.5, 8.93, 6.65], "O52": [8.86, 3.72, 8.53], "O53": [4.43, 3.56, 8.43], "O55": [4.25, 4.95, 6.15], "O58": [2.13, 10.09, 8.95], "O59": [7.03, 2.09, 6.47], "O61": [1.91, 2.95, 5.69], "O62": [5.74, 7.03, 4.22], "O63": [1.4, 10.41, 11.81], "O65": [5.15, 10.05, 9.32], "O67": [3.66, 12.56, 5.71], "O69": [11.26, 10.14, 8.59], "O70": [3.46, 12.07, 10.89], "O73": [3.34, 7.14, 10.33], "O75": [9.63, 9.9, 4.22], "O76": [2.08, 0.7, 8.1], "O77": [4.9, 2.54, 4.27], "O78": [1.14, 3.91, 8.62], "O79": [11.48, 1.86, 8.18], "O80": [6.55, 4.19, 2.63], "O81": [6.62, 11.39, 4.67], "O82": [7.95, 13.04, 10.22], "O83": [10.36, 4.16, 11.34], "O85": [5.07, 1.77, 10.85], "O89": [8.87, 3.98, 4.83], "O90": [7.33, 9.2, 2.46], "O91": [10.23, 12.33, 1.79], "O92": [10.46, 8.6, -0.17], "O94": [1.94, 6.68, 7.41], "O95": [11.38, 2.38, 5.15], "O98": [5.55, 12.85, 8.27], "O99": [9.45, 12.41, 7.63], "O103": [11.74, 6.59, 10.03], "O104": [8.23, 9.86, 6.96], "As105": [4.75, 5.22, 7.87]}}, {"charge": "−1", "unpaired_electrons": 1, "carriers": "on or beside the defect", "lowest_of_the_charges_tried_at_fermi_levels": "above 3.71 eV", "formation_energy_in_r2scan_ev": 7.99, "correction_included_in_hse06_ev": 0.18, "bonds_of_the_added_As": "O at 1.76, O at 1.80, La at 3.35 Å", "atoms_with_most_spin": [{"atom": "As105", "spin": 0.59}, {"atom": "O46", "spin": 0.13, "from_the_added_atom_angstrom": 1.8, "bonds": "As at 1.76, La at 2.68, La at 2.85, La at 2.89 Å"}], "unpaired_electrons_tried_in_either_method": [1], "starts": {"HSE06": 2, "r²SCAN": 29}, "largest_force_ev_per_angstrom": 0.04, "relaxed_positions_of_atoms_that_moved_over_0.15_angstrom": {"La1": [3.99, 7.43, 5.98], "La6": [0.91, 8.7, 7.56], "La8": [3.44, 9.31, 11.01], "La13": [3.01, 2.04, 9.82], "La17": [4.71, 6.11, 11.87], "La27": [1.68, 5.67, 9.82], "La28": [1.1, 11.84, 10.02], "La34": [1.6, 3.2, 0.88], "La37": [4.09, 2.56, 6.16], "La41": [4.66, 5.02, 3.49], "O43": [6.4, 4.14, 11.23], "O45": [8.7, 6.64, 12.4], "O46": [6.01, 6.05, 7.43], "O49": [8.77, 6.96, 8.7], "O51": [5.49, 9.11, 6.65], "O52": [8.59, 3.85, 8.45], "O53": [4.67, 3.58, 8.29], "O54": [2.9, 4.01, 11.07], "O55": [3.59, 5.02, 5.51], "O58": [2.12, 10.03, 9.01], "O63": [1.41, 10.4, 11.87], "O69": [11.24, 10.21, 8.56], "O70": [3.47, 12.04, 10.92], "O73": [3.28, 7.15, 10.37], "O78": [1.05, 3.9, 8.4], "O80": [6.68, 4.16, 2.46], "O89": [8.75, 4.08, 4.76], "O92": [10.52, 8.6, -0.2], "O93": [3.36, 4.68, 1.66], "O94": [1.93, 6.68, 7.46], "O98": [5.78, 12.8, 8.59], "O103": [11.76, 6.63, 9.96], "O104": [8.25, 9.88, 6.93], "As105": [4.93, 5.33, 8.61]}}]}